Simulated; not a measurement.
{"formula": "YAlO3", "space_group": "Pnma", "property": "relaxed structure and ground state", "method": {"name": "r²SCAN+D3", "program": "dft", "in_general": "The crystal is relaxed with density functional theory in a plane-wave PAW code, using r²SCAN+D3, with spin. That is r²SCAN, a meta-GGA functional, with the D3(BJ) correction for dispersion forces. DFT starts from a learned potential's guess (PET-MAD or PET-OMat) where that lies near the starting structure, and from the starting structure too where the guess goes far. A few collinear magnetic orders are tried wherever a moment survives, and the relaxation keeps the starting symmetry unless such an order lowers it. All this is at 0 K, for perfectly ordered crystals, without zero-point energy, spin–orbit coupling or a Hubbard U. D3 adds an attraction between pairs of atoms, whose strength goes by their elements and their numbers of neighbours. It is used with Becke–Johnson damping and without its three-body term. D4 has one, but its pair terms differ too, since they depend on charges and have other fitted numbers. In the binding between layers, chains or molecules, that difference outweighed the triples in about half of 38 crystals that we compared. For some elements the pairs' strength can change abruptly with the number of neighbours, which put steps of up to 75 meV per atom in the energies of their measured crystals as we scaled the cells. Such steps turned up with Cr, Mn, Fe, Co, Ni, Ge, Mo, Tc, Ru, Pd, In, Sn, W, Re, Tl and Pb, though seldom with some of them."}, "structure": {"cell": {"a": 5.305, "b": 7.356, "c": 5.166}, "sites": [["Y", "4c", 0.0521, 0.25, 0.4881], ["Al", "4a", 0, 0, 0], ["O", "4c", 0.479, 0.25, 0.5834], ["O", "8d", 0.2069, 0.544, 0.7065]], "relaxed_in": "r²SCAN+D3", "starting_structure": "a calculated one from the Materials Project", "before_relaxation": {"space_group": "Pnma", "cell": {"a": 5.317, "b": 7.372, "c": 5.176}, "sites": [["Y", "4c", 0.0523, 0.25, 0.4881], ["Al", "4a", 0, 0, 0], ["O", "4c", 0.4787, 0.25, 0.5832], ["O", "8d", 0.2066, 0.5439, 0.7063]]}}, "values": {"volume_Å3_per_atom": 10.08, "density_g_per_cm3": 5.4, "formation_energy_eV_per_atom": -3.696, "band_gap_eV": 6.28, "least_direct_gap_eV": 6.28, "magnetic_order": "none"}, "notes_on_the_results": {"notes": ["Relaxed YAlO₃: space group Pnma, 20 atoms in the primitive cell, 10.08 Å³ per atom, 5.40 g/cm³", "Neighbours: Y has 8 O at 2.25 to 2.57 Å [1 more O at 2.98 Å]. Al has 6 O (2 at 1.89, 2 at 1.90 and 2 at 1.91 Å) [AlO₆ octahedron]. O1 has 2 Al at 1.89 Å (153° apart) and 2 Y at 2.25 and 2.32 Å. O2 has 2 Al at 1.90 and 1.91 Å (152° apart) and 3 Y (1 at 2.28, 1 at 2.46 and 1 at 2.57 Å). The shortest Y–Al distance is 3.01 Å, Y–Y 3.62 Å and Al–Al 3.68 Å.", "Formation energy: −3.696 eV per atom, from hcp Y (space group P6_3/mmc, ferromagnetic in r²SCAN+D3, unlike the real metal; the moments lower it by about 40 meV per atom), fcc Al (space group Fm-3m) and O₂ molecules.", "Magnetism: no moments survive from a start with parallel spins.", "Band gap (r²SCAN+D3): 6.28 eV, direct, at Γ."]}, "run_times": {"this_calculation": ["r²SCAN+D3 single point, 2 runs (20 atoms): 8 s (200 k-points) and 13 s (54 k-points, spin-polarised) on 4 vCPUs.", "r²SCAN+D3 relaxation (20 atoms, 54 k-points, 6 steps): 6 s on 16 vCPUs (AMD EPYC).", "r²SCAN+D3 single point with band energies (20 atoms, 54 k-points, bands at 80 k-points): 5 s on 16 vCPUs (AMD EPYC).", "r²SCAN+D3 single point with band energies (20 atoms, 54 k-points, bands at 4 k-points): 4 s on 4 vCPUs (AMD EPYC).", "s-dftd3, D3 dispersion energies at several volumes (20 atoms): 2 s on 4 vCPUs (AMD EPYC).", "Together these used 4.7 vCPU-minutes."]}}